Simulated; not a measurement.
{"formula": "Ag3ReBr6Cl2", "space_group": "C2/m", "property": "electric field gradients and quadrupole couplings", "method": {"name": "r²SCAN+rVV10", "program": "dft", "known_error": "In our tests on 74 crystals, none a known magnet or with a U, 83 quadrupole couplings lay typically 10% from the measured ones, but small ones can be far off, and in four salts with nearly degenerate d orbitals Fe's Mössbauer splittings were mostly 1.6 to 3 times too large."}, "notes": ["The gradients are for atoms at rest. Vzz is the tensor's principal value of largest size. A coupling is the size of eQVzz/h, for the isotope's tabulated quadrupole moment Q (Stone, IAEA, INDC(NDS)-0833, 2021). A site's number counts its element's sites in the structure's order. The gradients are calculated with harder PAW data than usual, which can change the gradients at elements other than Re by about a tenth.", "Spin–orbit coupling is left out, which can move the gradients at and beside Re. In our tests it moved some heavy elements' by next to nothing, and Bi's in Bi₂Se₃ by over half.", "The gradients are those of the magnetic state, whose order, uneven filling of the orbitals or slight distortion can give a site a gradient or an asymmetry that the structure's symmetry forbids. Where it makes a site's atoms differ, the largest is given. An NQR line leaves out the hyperfine field of that order, which would split it.", "The remaining notes are on the crystal's structure and ground state.", "Without a U, r²SCAN+rVV10 can turn an insulating oxide or halide with moments into a metal.", "The magnetic orders were compared without spin–orbit coupling, which is strong on Re, and can change which is lowest.", "r²SCAN+rVV10 can give a metal moments that are too large, or that the real one lacks, and can choose the wrong order."], "caution": "Some of these results are doubtful; see the notes after them.", "structure": {"cell": {"a": 14.225, "b": 7.409, "c": 6.184, "beta": 103.42}, "sites": [["Ag", "2a", 0, 0, 0], ["Ag", "4f", 0.25, 0.25, 0.5], ["Re", "2d", 0, 0.5, 0.5], ["Br", "4i", 0.3856, 0, 0.7497], ["Br", "8j", 0.0962, 0.2584, 0.7374], ["Cl", "4i", 0.165, 0, 0.2552]], "relaxed_in": "r²SCAN+rVV10", "starting_structure": "a calculated one from the Alexandria database"}, "values": {"sites": {"Ag1": {"Vzz_1e21_V_per_m2": -7.95, "asymmetry": 0.47}, "Ag2": {"Vzz_1e21_V_per_m2": -3.05, "asymmetry": 0.84}, "Re": {"Vzz_1e21_V_per_m2": 2.92, "asymmetry": 0.89, "Vzz_axis": "at 12° to its shortest bond (to Br)", "isotope": "187Re", "quadrupole_coupling_size_MHz": 137, "highest_NQR_line_MHz": 36.8}, "Br1": {"Vzz_1e21_V_per_m2": 24.4, "asymmetry": 0.26, "isotope": "79Br", "quadrupole_coupling_size_MHz": 182, "highest_NQR_line_MHz": 92.2}, "Br2": {"Vzz_1e21_V_per_m2": 29.1, "asymmetry": 0.9, "isotope": "79Br", "quadrupole_coupling_size_MHz": 218, "highest_NQR_line_MHz": 123}, "Cl": {"Vzz_1e21_V_per_m2": -13.5, "asymmetry": 0.58, "isotope": "35Cl", "quadrupole_coupling_size_MHz": 26.7, "highest_NQR_line_MHz": 14.1}}}, "ground_state": {"method": "r²SCAN+rVV10", "program": "dft", "energy_above_hull_meV_per_atom": 40, "magnetic_order": "ferromagnetic"}, "notes_on_the_results": {"notes": ["By Löwdin's projections, Re's d orbitals hold 5.44 electrons, and dxy + dx²−y² − (dxz + dyz)/2 − dz² is +0.06, with z along the axis of Vzz. These counts move charge from anions to cations, so they compare only between sites with like neighbours, and to about 0.03 electron. A positive imbalance makes Vzz more positive, but uneven p orbitals, which aren't counted, often outweigh it.", "At Ag1, Ag2, Br1, Br2 and Cl, a coarser mesh of k-points may change the gradient by up to a quarter, or by 0.04 × 10²¹ V/m² where it is small.", "Where the asymmetry is near 1, Vzz's sign and axis say little.", "The remaining notes are on the crystal's structure and ground state.", "The ground state's Fermi level lies about 0.5 eV below a gap of about 0.5 eV, with 1 hole between them for every 12 atoms."]}, "run_times": {"this_property": ["r²SCAN+rVV10 single point with electric field gradients, 2 runs (12 atoms, spin-polarised, 800 eV cutoff): 3.7 min (270 k-points) and 8.0 min (672 k-points) on 16 vCPUs (Intel Xeon).", "r²SCAN+rVV10 single point (12 atoms, 384 k-points, spin-polarised): 2.3 min on 16 vCPUs (Intel Xeon).", "Together these used 3.7 vCPU-hours."]}}